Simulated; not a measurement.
{"material": "amorphous Ga₃₀Ge₁₄As₆Te₅₀", "nominal_atomic_percent": {"As": 6.0, "Ga": 30.0, "Ge": 14.0, "Te": 50.0}, "how_its_cells_were_made": "A learned potential (a NEP) cooled 6 melts of about 100 atoms (starting temperature 1200 K) at 0.7 K/ps, under 0.3 GPa, and another, PET-MAD, annealed them. VASP, in r²SCAN+rVV10 without spin, then relaxed each glass's atoms and volume at 0 K. The melts were cooled under a load, which was chosen to bring six trial glasses near their measured densities. So fast a quench leaves more disorder than a real glass has, and the composition may really crystallise or unmix.", "cell": "Number 1 of 6. One cell's values scatter about the glass's.", "atoms_in_the_cell": {"As": 6, "Ga": 30, "Ge": 14, "Te": 50}, "structure": {"method": "A learned potential's quench, last relaxed in r²SCAN+rVV10 by our DFT code.", "cubic_cell_side_angstrom": 14.593, "positions_angstrom": {"As": [[7.66, 2.82, 1.49], [9.93, 1.85, 1.46], [9.65, 3.82, 8.58], [9.4, 6.03, 5.46], [4.34, 7.32, 10.73], [7.29, 13.92, 6.13]], "Ga": [[4.46, 6.19, 6.37], [0.11, 12.85, 2.83], [12.84, 12.56, 0.05], [7.21, 2.77, 13.66], [2.47, 4.01, 3.94], [5.1, 14.01, 4.72], [6.92, 13.49, 8.53], [0.77, 3.76, 11.66], [5.37, 11.53, 11.5], [10.82, 4.33, 6.51], [11.0, 2.56, 13.96], [4.42, 10.14, 5.41], [4.57, 0.69, 2.59], [3.97, 5.92, 12.73], [9.69, 12.27, 10.22], [9.62, 6.12, 14.03], [1.19, 12.31, 6.45], [0.23, 6.76, 5.69], [2.32, 6.52, 9.54], [4.41, 9.54, 14.03], [12.16, 1.98, 10.22], [3.45, 7.59, 2.53], [8.26, 11.85, 5.06], [11.87, 6.32, 0.29], [10.78, 9.64, 13.04], [8.88, 0.01, 2.76], [12.95, 5.98, 9.07], [2.84, 3.24, 0.09], [14.58, 9.97, 0.17], [11.22, 3.12, 3.1]], "Ge": [[7.74, 0.75, 9.89], [13.8, 1.38, 5.93], [8.43, 1.14, 4.93], [13.52, 4.02, 2.97], [13.15, 13.33, 9.77], [4.53, 12.98, 8.45], [1.28, 1.25, 0.17], [10.73, 7.97, 6.23], [10.0, 1.49, 9.17], [10.15, 5.33, 3.28], [9.76, 13.68, 12.26], [7.39, 3.94, 7.65], [2.57, 12.29, 2.81], [13.1, 9.52, 8.5]], "Te": [[2.1, 3.97, 9.49], [7.22, 3.42, 5.07], [3.57, 3.78, 6.2], [6.76, 14.41, 1.31], [13.64, 13.27, 5.29], [8.62, 8.24, 12.94], [11.79, 7.23, 2.69], [5.84, 11.57, 3.74], [14.21, 1.06, 8.79], [2.33, 7.59, 7.12], [5.37, 7.8, 4.39], [11.0, 1.83, 5.43], [7.4, 11.07, 9.7], [1.55, 5.4, 13.66], [4.72, 3.29, 12.7], [10.7, 7.32, 8.82], [3.31, 9.58, 11.62], [5.91, 2.4, 9.11], [2.5, 9.93, 1.32], [8.11, 5.53, 1.6], [0.8, 2.06, 3.56], [11.99, 0.53, 12.49], [13.1, 10.79, 2.14], [12.75, 4.37, 11.18], [1.83, 10.35, 4.82], [14.57, 7.75, 10.08], [13.55, 4.65, 6.81], [9.14, 10.02, 6.78], [7.35, 0.27, 12.49], [13.24, 8.89, 5.67], [1.18, 6.23, 3.15], [0.46, 11.57, 8.83], [5.04, 7.13, 0.31], [6.15, 11.38, 13.95], [13.53, 0.17, 1.35], [10.73, 13.59, 8.14], [9.26, 3.95, 12.48], [3.09, 14.21, 6.62], [3.18, 14.11, 0.56], [0.23, 11.93, 13.07], [10.22, 12.09, 14.35], [0.84, 1.19, 12.23], [11.66, 10.71, 10.83], [10.2, 12.56, 3.52], [6.4, 6.31, 8.12], [13.16, 3.95, 0.24], [4.39, 10.37, 8.0], [4.39, 3.44, 2.21], [3.71, 13.46, 10.86], [13.07, 8.19, 13.46]]}}, "density": {"method": "The volume that VASP's r²SCAN+rVV10 gave after the learned potential's quench.", "known_error": "It was about 4% under the measured density in 32 chalcogenide glasses and films.", "g_per_cm3": 5.31}, "thermal_conductivity": {"method": "Calculated by the harmonic theory of Allen and Feldman, in r²SCAN+rVV10 without spin, by our plane-wave PAW DFT code. That relaxed the cell's atoms again at its volume, to 0.003 eV/Å, and found its force constants by perturbation theory, at 420 eV and Γ. They were interpolated to 4×4×4 wavevectors, with the long-ranged forces of the Born charges. A mode's diffusivity sums its couplings to the others by the heat flux, and we gave that sum's delta function a Gaussian's standard deviation of 0.38 meV, which is four spacings of the lower half of the modes. The modes have Bose–Einstein statistics, and the structure is frozen at every temperature. Anharmonicity, the long free paths of sound waves, any electrons' heat and a film's interfaces are left out.", "known_error": "It usually reads low, and it failed its check on changes. For about 35 chalcogenide glasses and films at room temperature, it gave a median of about 0.75 of the measured value, and 0.6 to 1.15 for eight in ten. Most bulk selenides read about 0.7, as did Ge₂Sb₂Te₅, the best-measured film, while one laboratory's films and two Te-rich glasses mostly read high. It followed the changes among bulk Ge–Ga–Se glasses, but among like tellurides it did worse than assuming none. Other temperatures are unchecked, and many such glasses soften or crystallise below 600 K.", "at_300_k_w_per_m_k": 0.162, "along_x_y_and_z_at_300_k_w_per_m_k": [0.154, 0.167, 0.166], "by_temperature_w_per_m_k": {"100 K": 0.149, "150 K": 0.157, "200 K": 0.16, "250 K": 0.161, "300 K": 0.162, "400 K": 0.163, "500 K": 0.164, "600 K": 0.164}}, "dielectric_response": {"method": "Perturbation theory in r²SCAN+rVV10 by our DFT code, on one shifted k-point, with the ions' part from the harmonic modes at Γ. One soft mode can dominate that part in a cell.", "known_error": "These weren't checked against measurements, and defect levels in a quenched cell's gap can inflate them. In 99 chalcogenide cells the electronic constant was a median 6% above that of a method in VASP, and the static one 9%. In this cell, the program warned that the k-points may be too few for this response.", "electronic_dielectric_constant": 12.7, "static_dielectric_constant": 18.6, "mean_born_charges_e": {"As": -0.63, "Ga": 2.29, "Ge": 1.71, "Te": -1.77}}, "run_times": ["r²SCAN+rVV10 relaxation, perturbation theory with a field and Allen–Feldman sums in our DFT code (100 atoms): 4,414 s on 16 vCPUs (AMD EPYC)."]}